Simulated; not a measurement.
{"property": "how strain changes a hop's barrier", "host": "bcc W", "formula": "W", "defect": "a vacancy of W", "symbol": "v_W", "method": "Plane-wave PAW DFT, in a supercell of 128 sites with 4×4×4 k-points, Methfessel–Paxton smearing of 0.2 eV and the defect's own symmetry, at 0 K and without vibrations, dispersion or spin–orbit coupling. The hop is a nearest neighbour's into the vacancy, and no other path was searched. PBEsol relaxed the atoms to 0.005 eV/Å without strain, and to 0.01 at each strain of the series. The saddle, to twice those forces, came from a minimum-mode search on 2×2×2 k-points that tested its curvature and order once but not its ends, and was mostly followed by relaxations across that mode and our own Newton steps along it. r²SCAN and RPBE each moved the atoms again, without strain. Each method has its own lattice and elastic constants, and its cutoff's middle is 390 eV in PBEsol, 450 eV in r²SCAN and 390 eV in RPBE. Each relaxed cell was searched for lower electronic states of that symmetry. A strained one starts from the unstrained structure and magnetic order, so another form may come lower under strain. Dipoles come from the stress less the perfect supercell's, averaged over the defect's own symmetry.", "known_error": "This kind missed its check against measurements. The main methods missed five measured migration volumes, all small and four of them in metals, by 93% of their mean size on average, and one in its sign. PBEsol came within 15% on average of ten activation volumes of diffusion in Cu, Ag, Au and Al, but those are mostly the vacancy's formation. Five interstitials' anisotropies at rest in bcc metals came within 4% on average, though four were measured only as one range. No compound or saddle's anisotropy was checked. The k-mesh suits the barrier and the migration volume, in which its error mostly cancels, but is coarse for each state's own relaxation volume and dipole. ", "definitions": "Strain and stress are positive in tension. The conventional cell's a lies along x and its b in the plane of x and y, and tensors are listed as xx, yy, zz, yz, xz and xy. The elastic dipole is minus the formation energy's slope in the strain, with the atoms' chemical potentials fixed. The relaxation volume is that energy's slope in the pressure, where 1 Å³ is 6.24 meV/GPa. It's the crystal's change of volume at a fixed number of sites. An atom's listed neighbours are only its nearest, and may leave out bonds that are over about a tenth longer. So these volumes and the series leave out the new site that a vacancy's atom may take elsewhere, which its formation volume and enthalpy would include. The barrier is the saddle's energy over the lowest form's, which needn't lie beside it, and leaves out the defect's formation. The migration dipole is the saddle's less the mean over the lowest form's orientations, and a positive migration volume means that pressure raises the barrier. Under biaxial strain the crystal is a film on the named plane with a free face, and under uniaxial stress a bar along the named direction with free sides, both by linear elasticity. Slopes are for the printed orientation under each equivalent plane or direction. The series takes at each sign the one that lowers the energy most, as if the defect could turn, and does so for the form and the saddle separately, so it gives the easiest copy of this hop, which needn't be enough for long-range travel. The barrier's slopes hold only while a strain splits the lowest form's orientations by less than kT.", "notes": ["In r²SCAN a first try at the saddle didn't finish, so its limits on the forces are 2.5 times the usual ones."], "host_crystal": {"space_group": "Im-3m", "a_b_c_Å": {"PBEsol": [3.154, 3.154, 3.154], "r²SCAN": [3.169, 3.169, 3.169], "RPBE": [3.197, 3.197, 3.197]}, "volume_per_atom_Å3": {"PBEsol": 15.69, "r²SCAN": 15.91, "RPBE": 16.34}, "bulk_modulus_GPa": {"PBEsol": 322, "r²SCAN": 319, "RPBE": 293}, "elastic_constants_in_PBEsol_GPa": {"C11": 549, "C12": 209, "C44": 149}}, "lowest_form": {"structure_in_PBEsol": {"point_group_within_0.04_Å": "m-3m", "in_words": "A site of W, which in the perfect crystal has 8 neighbours at a mean 2.73 Å, is empty, with 8 W at 2.70 Å from its middle.", "nearest_atoms_Å": ["W 1.56 1.56 -1.56", "W -1.56 -1.56 1.56", "W -1.56 -1.56 -1.56", "W -1.56 1.56 -1.56", "W 1.56 1.56 1.56", "W 1.56 -1.56 -1.56", "W 1.56 -1.56 1.56", "W -1.56 1.56 1.56"]}, "elastic_dipole_eV": {"PBEsol": [-11.1, -11.1, -11.1, 0.0, 0.0, 0.0], "r²SCAN": [-10.9, -10.9, -10.9, 0.0, 0.0, 0.0], "RPBE": [-9.9, -9.9, -9.9, 0.0, 0.0, 0.0]}, "relaxation_volume_Å3": {"PBEsol": -5.5, "r²SCAN": -5.5, "RPBE": -5.4}}, "saddle": {"structure_in_PBEsol": {"point_group_within_0.04_Å": "3m", "in_words": "A site of W, which in the perfect crystal has 8 neighbours at a mean 2.73 Å, is empty, with 1 W at 1.58 Å and 7 W at 2.66 to 2.76 Å from its middle. The host's other largest moves are W by 1.15 Å.", "nearest_atoms_Å": ["W 0.91 0.91 -0.91", "W -1.53 -1.53 -1.56", "W 1.56 -1.53 1.53", "W -1.53 1.56 1.53", "W -1.56 -1.56 1.56", "W -1.59 1.59 -1.59", "W 1.59 1.59 1.59", "W 1.59 -1.59 -1.59"]}, "elastic_dipole_eV": {"PBEsol": [-9.9, -9.9, -9.9, 3.1, 3.1, -3.1], "r²SCAN": [-9.4, -9.4, -9.4, 3.1, 3.1, -3.1], "RPBE": [-8.4, -8.4, -8.4, 2.9, 2.9, -2.9]}, "relaxation_volume_Å3": {"PBEsol": -4.9, "r²SCAN": -4.7, "RPBE": -4.6}}, "hop": {"largest_moves_between_its_ends": "W by (-1.6, -1.6, 1.6) Å", "barrier_eV": {"PBEsol": 1.76, "r²SCAN": 1.94, "RPBE": 1.71}, "migration_dipole_eV": {"PBEsol": [1.2, 1.2, 1.2, 3.1, 3.1, -3.1], "r²SCAN": [1.5, 1.5, 1.5, 3.1, 3.1, -3.1], "RPBE": [1.4, 1.4, 1.4, 2.9, 2.9, -2.9]}, "migration_volume_Å3": {"PBEsol": 0.6, "r²SCAN": 0.8, "RPBE": 0.8}, "slopes_of_the_barrier": {"meV_per_%_of_biaxial_strain": {"(1 1 0), (1 0 -1), (0 1 -1)": {"PBEsol": -71, "r²SCAN": -74, "RPBE": -70}, "(1 -1 0), (1 0 1), (0 1 1)": {"PBEsol": 44, "r²SCAN": 38, "RPBE": 36}}, "meV_per_%_of_strain_under_uniaxial_stress": {"[1 0 0], [0 1 0], [0 0 1]": {"PBEsol": -5, "r²SCAN": -7, "RPBE": -7}}}, "classical_rates_with_an_assumed_prefactor_of_1e13_per_s": {"at_400_°C": {"log10_of_hops_per_s": {"PBEsol": -0.2, "r²SCAN": -1.5, "RPBE": 0.2}, "factor_at_1_GPa_of_pressure": {"PBEsol": 0.94, "r²SCAN": 0.92, "RPBE": 0.92}, "range_of_the_methods_in_decades": 1.7}}}, "agreement_of_the_methods": "Each of the defect's volumes and slopes has 3 methods. Of the 5 that aren't close to zero, they agree on every sign, and their range is a median 6% of the largest size.", "series_in_PBEsol": {"hydrostatic_pressure": {"volume_change_%": [-1.5, 0.0, 1.5], "pressure_GPa": [5.0, 0.0, -4.67], "lowest_form": {"mean_distance_from_an_empty_site_of_W_to_its_neighbours_Å": [2.686, 2.703, 2.721]}, "saddle": {"mean_distance_from_an_empty_site_of_W_to_its_neighbours_Å": [2.555, 2.57, 2.586]}, "barrier_eV": [1.777, 1.76, 1.742]}, "biaxial_strain_on_(1 1 0)_unless_another_is_named": {"strain_%": [-2.0, -1.0, 0.0, 1.0, 2.0], "stress_GPa": [-12.59, -5.97, 0.0, 5.35, 10.14], "volume_change_per_unit_strain": 1.17, "lowest_form": {"mean_distance_from_an_empty_site_of_W_to_its_neighbours_Å": [2.676, 2.69, 2.703, 2.717, 2.731]}, "saddle": {"plane": ["(1 -1 0)", "(1 -1 0)", null, "(1 1 0)", "(1 1 0)"], "mean_distance_from_an_empty_site_of_W_to_its_neighbours_Å": [2.543, 2.557, 2.57, 2.581, 2.591]}, "barrier_eV": [1.646, 1.71, 1.76, 1.686, 1.612]}, "uniaxial_stress_along_[1 0 0]_unless_another_is_named": {"strain_%": [-1.0, 0.0, 1.0], "stress_GPa": [-4.45, 0.0, 4.21], "volume_change_per_unit_strain": 0.45, "lowest_form": {"mean_distance_from_an_empty_site_of_W_to_its_neighbours_Å": [2.698, 2.703, 2.709]}, "saddle": {"mean_distance_from_an_empty_site_of_W_to_its_neighbours_Å": [2.566, 2.57, 2.575]}, "barrier_eV": [1.757, 1.76, 1.747]}}, "run_times": ["PBEsol relaxation and search for lower states of the perfect supercell, in the DFT code (128 atoms): 61 s on 32 vCPUs (AMD EPYC).", "PBEsol relaxation and search for lower states, in the DFT code (127 atoms): 214 s on 32 vCPUs (AMD EPYC).", "PBEsol relaxations and searches for lower states under strain of the perfect supercell, in the DFT code, 4 runs (128 atoms): 158 to 628 s each on 32 vCPUs (AMD EPYC).", "PBEsol relaxations and searches for lower states under strain, in the DFT code, 3 runs (127 atoms): 512 to 1,074 s each on 32 vCPUs (AMD EPYC).", "PBEsol saddle search, in the DFT code (127 atoms): 540 s on 32 vCPUs (AMD EPYC).", "PBEsol saddle search and search for lower states, in the DFT code (127 atoms): 344 s on 32 vCPUs (AMD EPYC).", "PBEsol saddle searches and searches for lower states under strain, in the DFT code, 3 runs (127 atoms): 1,034 to 2,115 s each on 32 vCPUs (AMD EPYC).", "r²SCAN relaxation and search for lower states of the perfect supercell, in the DFT code (128 atoms): 78 s on 32 vCPUs (AMD EPYC).", "r²SCAN relaxation and search for lower states, in the DFT code (127 atoms): 393 s on 32 vCPUs (AMD EPYC).", "r²SCAN saddle search and search for lower states, in the DFT code, 2 runs (127 atoms): 923 to 5,425 s each on 32 vCPUs (AMD EPYC).", "RPBE relaxation and search for lower states of the perfect supercell, in the DFT code (128 atoms): 65 s on 32 vCPUs (AMD EPYC).", "RPBE relaxation and search for lower states, in the DFT code (127 atoms): 206 s on 32 vCPUs (AMD EPYC).", "RPBE saddle search and search for lower states, in the DFT code (127 atoms): 364 s on 32 vCPUs (AMD EPYC)."]}